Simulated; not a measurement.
{"formula": "Pd8Sn2As", "space_group": "P4/mmm", "property": "electric field gradients and quadrupole couplings", "method": {"name": "r²SCAN", "program": "dft", "known_error": "In our tests on 74 crystals, 83 quadrupole couplings of various elements lay typically 10% from the measured ones, and within 25% four times in five, though small ones can be far off."}, "notes": ["The gradients are for atoms at rest. Vzz is the tensor's principal value of largest size. A coupling is the size of eQVzz/h, for the isotope's tabulated quadrupole moment Q (Stone, IAEA, INDC(NDS)-0833, 2021). A site's number counts its element's sites in the structure's order.", "Spin–orbit coupling is left out, which can move the gradients at and beside Sn. In our tests it moved some heavy elements' by next to nothing, and Bi's in Bi₂Se₃ by over half."], "caution": "Some of these results are doubtful; see the notes after them.", "structure": {"cell": {"a": 4.021, "c": 10.98}, "sites": [["Pd", "2e", 0, 0.5, 0.5], ["Pd", "2g", 0, 0, 0.3192], ["Pd", "4i", 0, 0.5, 0.1364], ["Sn", "2h", 0.5, 0.5, 0.3196], ["As", "1a", 0, 0, 0]], "relaxed_in": "r²SCAN", "starting_structure": "a calculated one, made by putting other elements into a structure from the Materials Project or the Crystallography Open Database and relaxing it with the learned potential PET-OMat"}, "values": {"sites": {"Pd1": {"Vzz_1e21_V_per_m2": null}, "Pd2": {"Vzz_1e21_V_per_m2": null}, "Pd3": {"Vzz_1e21_V_per_m2": null}, "Sn": {"Vzz_1e21_V_per_m2": -0.77, "asymmetry": 0.0}, "As": {"Vzz_1e21_V_per_m2": 0.9, "asymmetry": 0.0, "Vzz_axis": "along c", "isotope": "75As", "quadrupole_coupling_size_MHz": 6.73, "highest_NQR_line_MHz": 3.37}}}, "ground_state": {"method": "r²SCAN", "program": "dft", "energy_above_hull_meV_per_atom": 0, "magnetic_order": "none"}, "notes_on_the_results": {"notes": ["In 10²¹ V/m², Vzz comes out as −8.66 (asymmetry 0.09) at Pd1, −6.7 (asymmetry 0.00) at Pd2 and −2.34 (asymmetry 0.73) at Pd3. That isn't given as a value, since it's what is left of large parts that cancel, on which our codes have disagreed.", "By Löwdin's projections, As's p orbital along the axis of Vzz holds 1.20 electrons, and the two across it 1.19 each on average. These counts move charge from anions to cations, so they compare only between sites with like neighbours, and to about 0.03 electron. In our tests an imbalance of under 0.2 electron followed the gradient poorly.", "At Sn, a coarser mesh of k-points may change the gradient by up to a quarter, or by 0.04 × 10²¹ V/m² where it is small."]}, "run_times": {"this_property": ["r²SCAN single point with electric field gradients, 2 runs (11 atoms): 20 s (486 k-points) and 39 s (968 k-points) on 4 vCPUs (AMD EPYC).", "r²SCAN single point (11 atoms, 486 k-points): 35 s on 4 vCPUs (AMD EPYC).", "Together these used 6.3 vCPU-minutes."]}}